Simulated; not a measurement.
{"formula": "MgZn2N2", "space_group": "P-3m1", "property": "vacancy", "of": {"defect": "Zn vacancy", "charge": 0}, "method": {"name": "r²SCAN supercell, relaxed in a fixed cell", "program": "dft", "known_error": "In 25 pure metals the vacancy's energy was 0.3 eV from the measured one on average and up to 1.1 eV off, and five vacancies other than O's in compounds with a gap were 0.2 to 1.1 eV too low; no alloy or metallic compound was checked, and of magnetic compounds only two oxides, whose O vacancies were 0.3 and 0.9 eV too high."}, "notes": ["Only the neutral defect was calculated, though in a crystal with a gap a charged one may cost less."], "values": {"formation_energy_with_its_atom_put_in_its_element_eV": null, "element_as": null, "change_of_net_moment_muB": null}, "structure": {"cell": {"a": 3.309, "c": 5.73}, "sites": [["Mg", "1a", 0, 0, 0], ["Zn", "2d", "1/3", "2/3", 0.3476], ["N", "2d", "1/3", "2/3", 0.7665]], "relaxed_in": "r²SCAN", "starting_structure": "a calculated one from the Alexandria database"}, "ground_state": {"method": "r²SCAN", "program": "dft", "energy_above_hull_meV_per_atom": 30, "magnetic_order": "none"}, "notes_on_the_results": {"notes": ["Its energy isn't settled. One N lies 6.4 Å away, about as far as the supercell reaches, yet its bond to one Zn, which is 5.5 Å from the defect, goes from 2.40 to 2.73 Å. So the distortion may be that of the defect and its copies together, and a lone one's may differ. In a supercell of 80 atoms that repeats every 10.5 Å, the calculation gave 1.37 eV for the vacancy, against hcp Zn (space group P6_3/mmc). That is after 0.46 eV was taken off, by an estimate, for electrons or holes that crowd the bands. A lone vacancy's energy in this crystal may be very different, so nothing here counts as a value. A learned potential (PET-OMat) gave DFT its first guess. Two further starting structures for DFT had a new bond between two of the vacancy's anions. Those gave no clearly lower form.", "The remaining notes are on the crystal's structure and ground state.", "At its size, the gap in r²SCAN is typically 20 to 40% too narrow, by our tests, and can be under half the real one."]}, "run_times": {"this_property": ["The learned potential PET-OMat, relaxations of a supercell with a vacancy (79 atoms, 1 defect position): 53 s on 16 vCPUs (AMD EPYC).", "r²SCAN relaxation in a fixed cell, 5 runs (16 k-points): from 38 s (79 atoms, 5 steps) to 76 s (80 atoms, 6 steps) on 16 vCPUs (AMD EPYC), summing to 4.5 min.", "r²SCAN single point, 10 runs (79 atoms): from 26 s (16 k-points) to 77 s (16 k-points, spin-polarised) on 16 vCPUs (AMD EPYC), summing to 8.6 min.", "r²SCAN single point, 2 runs (5 atoms): 8 s (256 k-points) and 21 s (960 k-points) on 4 vCPUs (AMD EPYC).", "Together these used 3.8 vCPU-hours.", "Its runs, timed or not, include those on the perfect crystal, but not any shared ones behind its element's energy."]}}